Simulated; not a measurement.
{"formula": "Y2AlGe3", "space_group": "Pnma", "property": "pair of antisites", "of": {"defect": "Al and Ge on each other's sites", "ends_as": "another defect, in which an exchanged atom lies far from the site that it was given", "charge": 0}, "method": {"name": "r²SCAN supercell, relaxed in a fixed cell", "program": "dft", "known_error": "It wasn't checked against measurement; in our tests larger cells changed it by up to 0.52 eV, and may change it by more where the two atoms aren't neighbours or leave their sites."}, "notes": ["Two nearby atoms of unlike elements, from among Al, Ge and Y, were exchanged in a supercell of 96 atoms that repeats every 10.8 Å, and all atoms were relaxed in the fixed cell.", "An element's sites are numbered in the order in which the structure lists them."], "structure": {"cell": {"a": 6.803, "b": 4.21, "c": 17.692}, "sites": [["Y", "4c", 0.1751, 0.25, 0.203], ["Y", "4c", 0.1661, 0.25, 0.4137], ["Al", "4c", 0.4484, 0.25, 0.5622], ["Ge", "4c", 0.0267, 0.25, 0.6774], ["Ge", "4c", 0.1374, 0.25, 0.8136], ["Ge", "4c", 0.2475, 0.25, 0.0332]], "relaxed_in": "r²SCAN", "starting_structure": "a calculated one from the Materials Project"}, "values": {"energy_to_exchange_two_nearby_atoms_eV": 0.92}, "ground_state": {"method": "r²SCAN", "program": "dft", "energy_above_hull_meV_per_atom": 6, "magnetic_order": "none"}, "notes_on_the_results": {"notes": ["The cheapest pair that stays exchanged is Al–Ge1 (3.52 Å), whose exchange takes 0.92 eV.", "The exchanged Ge ends 1.7 Å from the site that it was given, so the energy is that of what the swap turns into, and not of a plain pair of antisites. The distances that shorten by 0.4 Å or more, to under 3.6 Å, are 1 Al–Ge from 3.52 to 2.39 Å and 2 Ge–Y from 4.70 to 3.27 Å. One Ge atom moves by 1.7 Å.", "A learned potential (PET-OMat) gave DFT its first guesses, and found no other low minimum by pushing the atoms around this pair, leaving aside any in which it goes back. Also relaxed: Al–Ge2 (2.55 Å), 0.02 eV higher; Al–Ge3 (2.54 Å), 0.72 eV higher; Al–Ge3 (2.64 Å), 0.76 eV higher; Ge3–Y1 (3.04 Å), 3.44 eV higher; Ge3–Y1 (5.20 Å), 4.80 eV higher; Ge3–Y1 (5.49 Å), 4.87 eV higher; Ge2–Y2 (4.99 Å) from its first guess, 5.14 eV higher; Ge2–Y2 (4.99 Å) from a pushed guess, 5.18 eV higher. Part of that comparison is only on the relaxation's coarser k-points. Ge2–Y1 (3.14 Å) and Ge2–Y2 (3.06 Å) don't count, since on relaxing one of the two atoms goes back to its own site. Further pairs were relaxed only with that potential, which puts Ge1–Y2 (2.96 Å), Al–Y1 (3.37 Å), Ge3–Y2 (3.00 Å) and 5 more higher, though it can misrank them, but can't rule out Al–Y2 (3.25 Å)."]}, "run_times": {"this_property": ["The learned potential PET-OMat, relaxations of a supercell with an antisite pair, 2 runs (96 atoms): 69 s (16 defect positions) and 77 s (3 defect positions) on 16 vCPUs.", "r²SCAN relaxation in a fixed cell, 13 runs (96 atoms, 8 k-points): from 63 s (5 steps) to 6.8 min (16 steps) on 16 vCPUs (Intel Xeon), summing to 45 min.", "r²SCAN single point, 2 runs (24 atoms): 16 s (32 k-points) and 2.4 min (384 k-points) on 4 vCPUs.", "r²SCAN single point, 6 runs (96 atoms, 96 k-points): 7.5 to 13 min each on 16 vCPUs (Intel Xeon), summing to 63 min.", "Together these used 30 vCPU-hours.", "Its runs, timed or not, include those on the perfect crystal."]}}